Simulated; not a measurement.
{"formula": "CaFe2O4", "space_group": "Pnma", "property": "surface energy and band edges", "of": {"face": "(1 0 1)", "termination": "O (out of FeO), with O at 0.37 Å, Fe (out of FeO) at 0.63 Å and Ca at 1.02 Å beneath it as cut"}, "method": {"name": "r²SCAN+U (U = 2.5 eV on Fe) on a slab, with HSE06 for the band edges that are marked so", "program": "dft", "known_error": "Magnets with a gap are untested, and on ten faces of other crystals ionisation energies were on average 0.8 eV too low in r²SCAN and 0.4 eV off in HSE06, and up to 1.7 and 1.1 too low. No slab in those tests had a U."}, "notes": ["The slab was started in the crystal's magnetic order, and no other was tried at the face.", "The band edges are the crystal's own, and leave out the face's states in the gap.", "The moments are sizes, for each element's outermost atoms, however deep those lie. Each is within a sphere whose radius is about 0.4 of its atom's shortest bond, so a change in that bond at the face changes the value by that alone.", "The cut isn't flat, but goes round some atoms.", "The cut breaks 18.7 Fe–O (2.00 to 2.08 Å) and 4.7 Ca–O (2.54 Å) bonds per nm², for the two new faces together.", "With a U, the d or f electrons at a face may have several states, and no other was sought.", "The slab is bare and stoichiometric. A learned potential (PET-OMat) chose its cut and starting positions, from which r²SCAN+U relaxed it, with its middle held. A reconstruction may have been missed.", "The remaining notes are on the crystal's structure and ground state.", "In our tests on oxides, the gap in r²SCAN with a U missed measured ones by 0.5 eV on average, and was about as often too wide as too narrow.", "r²SCAN+U can choose the wrong magnetic order, or give one to a crystal that really has none."], "caution": "Some of these results are doubtful; see the notes after them.", "values": {"surface_energy_J_per_m2": 1.36, "ionisation_energy_eV": 6.57, "electron_affinity_eV": 4.68, "ionisation_energy_hse06_eV": 7.26, "electron_affinity_hse06_eV": 4.48, "gap_at_face_eV": 0.54, "filled_surface_states_above_valence_top_eV": 1.13, "empty_surface_states_below_conduction_bottom_eV": 0.22, "tensile_surface_stress_averaged_over_directions_N_per_m": 1.0, "outer_atoms_move_out_from_slab_middle_A": {"O": -0.23}, "moment_within_spheres_of_topmost_atoms_μB": {"Fe": 3.86}, "their_moment_within_spheres_in_the_crystal_μB": {"Fe": 3.96}}, "structure": {"cell": {"a": 9.228, "b": 3.021, "c": 10.714}, "sites": [["Ca", "4c", 0.2437, 0.25, 0.1545], ["Fe", "4c", 0.0664, 0.25, 0.3877], ["Fe", "4c", 0.082, 0.25, 0.895], ["O", "4c", 0.0822, 0.25, 0.5737], ["O", "4c", 0.2927, 0.25, 0.8367], ["O", "4c", 0.3803, 0.25, 0.5244], ["O", "4c", 0.4759, 0.25, 0.2825]], "relaxed_in": "r²SCAN+U (U = 2.5 eV on Fe)", "starting_structure": "a calculated one from the Materials Project", "slab": {"atoms": 84, "thickness_A": 21.0, "surface_cell": {"a": 3.02, "b": 14.14, "gamma": 90.0}}}, "ground_state": {"method": "r²SCAN+U", "program": "dft", "energy_above_hull_meV_per_atom": 0, "magnetic_order": "ferrimagnetic"}, "notes_on_the_results": {"notes": ["The surface stress isn't converged with thickness: a thinner slab gives 0.8 N/m.", "The remaining notes are on the crystal's structure and ground state.", "Its opposed Fe moments are equal, as in an antiferromagnet, and it counts as ferrimagnetic only because no symmetry relates their sites."]}, "run_times": {"this_property": ["The learned potential PET-OMat, first guess at the structure, which DFT may not use (28 atoms): 10 s on 4 vCPUs (Intel Xeon).", "The learned potential PET-OMat, screening and relaxations of candidate slabs, 5 runs: from 43 s (at most 96 atoms, 1 face) to 4.4 min (at most 200 atoms, 9 faces) on 16 vCPUs, summing to 9.6 min.", "r²SCAN+U relaxation in a fixed cell, 6 runs (spin-polarised, cell with vacuum): from 23 s (28 atoms, 12 k-points, 5 steps) to 4.4 min (84 atoms, 12 k-points, 5 steps) on 16 vCPUs (Intel Xeon), summing to 15 min.", "r²SCAN+U single point, 10 runs (spin-polarised): from 27 s (56 atoms, 8 k-points, cell with vacuum) to 2.1 min (56 atoms, 40 k-points, cell with vacuum) on 16 vCPUs (Intel Xeon), summing to 10 min.", "r²SCAN+U single point, 2 runs (28 atoms, spin-polarised): 47 s (42 k-points) and 70 s (12 k-points, cell with vacuum) on 4 vCPUs (Intel Xeon).", "r²SCAN+U single point with band energies, 3 runs (bands at 23 k-points, spin-polarised, cell with vacuum): from 3.4 min (56 atoms, 40 k-points) to 4.9 min (84 atoms, 20 k-points) on 16 vCPUs (Intel Xeon), summing to 12 min.", "r²SCAN+U single point with band energies (28 atoms, 24 k-points, bands at 1 k-point, spin-polarised): 34 s on 4 vCPUs (Intel Xeon).", "HSE06 single point with band energies (28 atoms, 24 k-points, bands at 7 k-points, spin-polarised): 87 s on 16 vCPUs (AMD EPYC).", "HSE06 single point, 3 runs (spin-polarised, cell with vacuum): from 2.3 min (28 atoms, 12 k-points) to 11 min (56 atoms, 12 k-points) on 16 vCPUs (Intel Xeon), summing to 20 min.", "Together these used 18 vCPU-hours.", "These runs were for 3 cuts of its faces together."]}}